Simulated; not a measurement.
{"material": "amorphous SiO₂/largely crystalline HfO₂ with an oxide layer of 75% In and 25% Ca", "family": "dipole layers between amorphous silica and largely crystalline hafnia", "design": {"dopant": "Ca", "codopant": "In", "share": 75}, "added_cations_1e14_per_cm2": {"Ca": 1.81, "In": 5.44}, "method": "Learned potentials made this structure. NEP89 quenched the two films, and PET-MAD relaxed them, and then, with every mass set to 25 u, melted the middle of the stack at 5000 K, held it at 3200 K for 4.5 ps, cooled it to 1400 K in 9 ps and then to 100 K, and relaxed it. r²SCAN at 500 eV (PAW, Γ point, dipole correction) then relaxed it for up to 12 steps, towards 0.12 eV/Å. Atoms tagged 0 stayed where the potentials put them, and those tagged 2 moved as one body. The undoped stacks' and crystalline oxides' values were calculated beforehand in the DFT code, with the same PAW files. A threshold shift is the vacuum step of a blank, which is the same stack with a layer of HfO₂, less this stack's.", "check_against_measurements": "This method missed its check: for six elements, differences between mean shifts were 0.32 V off, where 0.25 was allowed and predicting no change gives 0.44. That supports a large change's direction, and not its size. The other quantities are unchecked. No measured shift was compared for Ca. No measured shift was compared for In.", "limits": "There is no silicon channel, gate metal or fixed charge, and the layer was put at the interface by hand. The potentials have no explicit long-range electrostatics. PET-MAD's energies favour large dipoles more than r²SCAN's do, so it probably exaggerates differences between layers. The slab's free faces can set its gap. The melt's height is fixed by an assumed volume for each oxide, which the added thickness mostly repeats.", "note": "This is one small glass. Its step scatters from glass to glass by 0.6 to 1.2 V, depending on the layer, so only the mean of many is a prediction. A state's shares are as the DFT code divides it among the atoms, and another division would give other shares.", "zero_of_the_shifts": "The blank only adds HfO₂ to HfO₂, which should shift nothing, yet its vacuum step lies 0.26 ± 0.05 V from that of the stack with no layer, for an unknown cause. So the zero of these shifts is unsure by about that much, and those from the blank were mostly more negative than the measured ones.", "threshold_shift_of_all_cells_V": {"mean": -0.485, "standard_error": 0.079, "cells": 127, "mean_from_the_stack_with_no_layer": -0.219}, "r2SCAN": {"vacuum_step_hafnia_less_silica_eV": -0.816, "slab_gap_eV": 3.242, "highest_filled_state_shares": {"O": 0.95, "Si": 0.01, "Hf": 0.02, "In": 0.01, "Ca": 0.0}, "lowest_empty_state_shares": {"O": 0.56, "Si": 0.04, "Hf": 0.03, "In": 0.35, "Ca": 0.01}, "threshold_shift_V": -1.046, "largest_force_left_eV_per_angstrom": 0.651, "dopants": {"Ca": {"effective_coordination_number": 5.22, "oxygen_bond_angstrom": 2.388, "share_of_its_oxygens_on_Si": 0.8, "share_of_its_oxygens_on_Hf": 0.2}, "In": {"effective_coordination_number": 4.48, "oxygen_bond_angstrom": 2.103, "share_of_its_oxygens_on_Si": 0.38, "share_of_its_oxygens_on_Hf": 0.67}}, "Si_O_Si_bridges": 43, "oxygens_on_one_Si": 10, "O_O_bonds": 0}, "structure_from_the_learned_potentials": {"cell_angstrom": [10.5, 10.5, 29.0], "elements": "O O O O Si O Si O O O O O Si O O Si Si Si O Si Si O O O Si O Si O O Si O O O Si O O O O O Si Si O O Si O O O O O Si Si O O O O O O Si Si O Si O O O Si Si O O Si O O Si O Hf Hf O O O O O O O O O O O O Hf O O Hf Hf O O O Hf Hf O O Hf O Hf Hf O Hf Hf Hf Hf O O Hf O Hf O O O O O O O O O O Hf O O O O Hf Hf Hf Hf O O O O Hf O Hf O O Hf O O In O O O In O O O Ca O Ca O O In O O In In In", "tags": "0100111100100001010001101111000100100000111011001000101111110001101011012121122222111221122212221112111211211122221211112111212221121222222121111111111111111111111", "positions_angstrom": [[7.958, 3.794, 7.71], [5.996, 8.403, 10.144], [5.118, 6.359, 5.41], [9.864, 5.05, 6.159], [2.912, 9.649, 9.631], [0.845, 2.869, 9.858], [3.826, 4.926, 10.564], [7.726, 2.376, 11.862], [9.252, 0.925, 7.861], [0.346, 1.408, 5.728], [5.224, 5.729, 10.157], [6.62, 9.999, 7.724], [1.799, 3.466, 8.672], [5.679, 4.941, 7.498], [5.818, 0.955, 5.551], [0.031, 6.539, 12.166], [1.825, 1.175, 6.406], [6.723, 1.873, 10.689], [1.164, 7.209, 6.617], [4.845, 2.131, 6.101], [5.746, 4.946, 5.866], [6.478, 3.204, 9.745], [7.6, 4.605, 13.22], [1.703, 10.051, 6.411], [0.978, 1.398, 10.551], [3.106, 8.828, 11.039], [6.388, 6.793, 10.443], [7.012, 6.839, 14.523], [5.318, 7.782, 7.739], [0.31, 5.913, 7.191], [3.46, 8.271, 6.065], [4.046, 4.03, 11.865], [8.858, 8.914, 8.89], [5.643, 9.071, 8.673], [2.234, 0.767, 19.605], [2.117, 8.838, 8.49], [7.311, 4.863, 5.401], [4.976, 3.59, 5.349], [1.847, 2.175, 7.694], [2.095, 8.552, 6.891], [9.115, 7.368, 9.406], [5.52, 0.693, 16.136], [7.566, 0.649, 9.933], [9.296, 1.217, 6.232], [6.843, 6.84, 11.99], [3.206, 4.001, 9.346], [4.357, 10.012, 8.991], [9.771, 6.56, 8.216], [7.695, 6.576, 9.547], [6.4, 3.652, 8.182], [5.002, 7.804, 6.139], [8.697, 2.614, 5.655], [10.009, 7.187, 10.742], [8.28, 0.032, 5.682], [10.155, 0.474, 10.281], [9.383, 2.754, 13.906], [1.339, 7.47, 12.583], [8.937, 0.085, 9.226], [7.916, 3.006, 13.341], [0.428, 4.997, 12.201], [6.719, 10.214, 6.086], [3.318, 1.574, 5.828], [5.481, 2.404, 7.611], [1.492, 1.722, 12.082], [6.052, 0.876, 14.57], [8.514, 4.124, 6.213], [2.233, 0.558, 9.957], [6.064, 8.851, 5.462], [7.722, 6.206, 13.231], [5.361, 1.238, 11.31], [1.253, 4.799, 7.923], [2.835, 7.433, 11.921], [6.187, 2.521, 21.827], [6.061, 7.718, 18.33], [7.651, 2.519, 23.22], [7.479, 7.758, 19.802], [10.041, 4.249, 20.017], [0.934, 6.022, 21.83], [0.934, 9.526, 21.827], [0.936, 2.524, 21.837], [8.909, 9.534, 21.629], [3.698, 7.775, 23.586], [7.443, 9.234, 17.724], [9.978, 2.567, 18.015], [1.84, 4.972, 16.743], [6.504, 4.267, 23.649], [3.661, 9.536, 21.63], [0.739, 0.877, 18.066], [4.805, 4.218, 20.01], [3.696, 4.273, 23.596], [5.074, 7.77, 22.12], [7.656, 6.018, 23.218], [4.725, 6.014, 18.104], [1.259, 7.774, 23.639], [8.912, 2.522, 21.637], [5.068, 0.772, 22.119], [6.087, 4.336, 18.386], [2.462, 9.859, 17.435], [6.839, 10.044, 14.113], [10.318, 0.774, 22.122], [4.746, 0.947, 19.851], [3.337, 9.58, 19.464], [3.417, 2.542, 19.441], [6.509, 7.769, 23.645], [3.441, 6.077, 19.579], [4.074, 9.668, 16.192], [7.656, 9.523, 23.216], [3.146, 3.672, 16.156], [10.057, 0.859, 19.973], [0.515, 0.833, 16.063], [2.406, 6.022, 23.216], [6.183, 9.521, 21.83], [2.405, 2.523, 23.224], [8.944, 4.273, 23.593], [2.303, 7.702, 19.084], [1.252, 0.771, 23.648], [2.897, 9.151, 14.731], [4.737, 7.782, 20.009], [2.058, 2.54, 17.775], [7.52, 4.306, 19.838], [8.943, 0.771, 23.594], [10.013, 7.712, 19.969], [2.491, 2.982, 14.332], [8.672, 6.027, 19.539], [6.501, 0.772, 23.645], [2.254, 4.413, 19.555], [3.694, 0.774, 23.592], [1.255, 4.275, 23.651], [10.321, 7.774, 22.117], [8.621, 2.488, 19.547], [8.73, 9.471, 19.502], [10.32, 4.271, 22.125], [4.486, 3.068, 17.72], [8.911, 6.024, 21.633], [8.948, 7.775, 23.586], [3.663, 6.019, 21.633], [2.405, 9.526, 23.214], [3.661, 2.526, 21.638], [5.068, 4.268, 22.124], [10.052, 5.861, 18.013], [6.185, 6.017, 21.834], [0.695, 4.183, 18.256], [5.183, 8.018, 16.192], [7.6, 0.67, 19.7], [0.531, 7.691, 17.912], [4.516, 4.8, 15.376], [4.873, 9.526, 18.178], [2.828, 6.186, 10.88], [3.701, 2.191, 12.608], [7.138, 2.623, 18.009], [4.578, 0.769, 13.824], [7.238, 6.025, 17.93], [8.078, 8.596, 15.59], [10.344, 8.02, 15.923], [5.37, 9.541, 12.307], [9.246, 6.781, 13.174], [4.122, 7.429, 12.916], [1.034, 9.554, 15.372], [6.794, 2.295, 14.32], [10.219, 9.605, 18.151], [4.917, 6.606, 14.69], [0.709, 3.308, 13.316], [6.205, 0.754, 18.19]]}, "structure_after_r2SCAN": {"cell_angstrom": [10.5, 10.5, 29.0], "elements": "O O O O Si O Si O O O O O Si O O Si Si Si O Si Si O O O Si O Si O O Si O O O Si O O O O O Si Si O O Si O O O O O Si Si O O O O O O Si Si O Si O O O Si Si O O Si O O Si O Hf Hf O O O O O O O O O O O O Hf O O Hf Hf O O O Hf Hf O O Hf O Hf Hf O Hf Hf Hf Hf O O Hf O Hf O O O O O O O O O O Hf O O O O Hf Hf Hf Hf O O O O Hf O Hf O O Hf O O In O O O In O O O Ca O Ca O O In O O In In In", "tags": "0100111100100001010001101111000100100000111011001000101111110001101011012121122222111221122212221112111211211122221211112111212221121222222121111111111111111111111", "positions_angstrom": [[7.958, 3.794, 7.71], [5.988, 8.459, 10.12], [5.118, 6.359, 5.41], [9.864, 5.05, 6.159], [2.896, 9.677, 9.625], [0.842, 2.867, 9.85], [3.81, 4.972, 10.544], [7.787, 2.433, 11.757], [9.252, 0.925, 7.861], [0.346, 1.408, 5.728], [5.214, 5.793, 10.192], [6.62, 9.999, 7.724], [1.799, 3.466, 8.672], [5.679, 4.941, 7.498], [5.818, 0.955, 5.551], [-0.049, 6.418, 12.21], [1.825, 1.175, 6.406], [6.719, 1.894, 10.653], [1.164, 7.209, 6.617], [4.845, 2.131, 6.101], [5.746, 4.946, 5.866], [6.452, 3.237, 9.736], [7.221, 4.843, 12.831], [1.703, 10.051, 6.411], [0.919, 1.405, 10.567], [3.034, 8.836, 11.012], [6.371, 6.868, 10.45], [6.892, 6.99, 14.495], [5.318, 7.782, 7.739], [0.31, 5.913, 7.191], [3.46, 8.271, 6.065], [4.058, 4.058, 11.821], [8.858, 8.914, 8.89], [5.643, 9.071, 8.673], [1.607, 1.474, 19.086], [2.117, 8.838, 8.49], [7.311, 4.863, 5.401], [4.976, 3.59, 5.349], [1.847, 2.175, 7.694], [2.095, 8.552, 6.891], [9.104, 7.349, 9.418], [5.211, 1.217, 15.775], [7.552, 0.662, 9.898], [9.296, 1.217, 6.232], [6.796, 7.193, 11.978], [3.206, 4.018, 9.332], [4.357, 10.012, 8.991], [9.771, 6.56, 8.216], [7.661, 6.593, 9.547], [6.4, 3.652, 8.182], [5.002, 7.804, 6.139], [8.697, 2.614, 5.655], [9.961, 7.07, 10.752], [8.28, 0.032, 5.682], [10.129, 0.455, 10.274], [8.934, 3.199, 14.038], [1.248, 7.388, 12.549], [8.918, 0.077, 9.215], [7.625, 3.291, 13.14], [0.32, 4.874, 12.375], [6.719, 10.214, 6.086], [3.318, 1.574, 5.828], [5.481, 2.404, 7.611], [1.295, 1.721, 12.135], [5.826, 1.185, 14.271], [8.514, 4.124, 6.213], [2.222, 0.589, 10.003], [6.064, 8.851, 5.462], [7.59, 6.388, 13.181], [5.369, 1.27, 11.283], [1.253, 4.799, 7.923], [2.729, 7.447, 11.897], [5.565, 3.293, 21.318], [5.518, 8.501, 17.918], [7.03, 3.29, 22.71], [6.908, 8.497, 19.382], [9.466, 4.998, 19.46], [0.312, 6.793, 21.321], [0.312, 10.297, 21.317], [0.315, 3.296, 21.327], [8.288, 10.306, 21.12], [3.076, 8.547, 23.076], [6.917, 9.934, 17.322], [9.468, 3.317, 17.438], [1.407, 5.522, 16.1], [5.882, 5.038, 23.14], [3.039, 10.307, 21.121], [0.204, 1.628, 17.519], [4.204, 5.004, 19.471], [3.074, 5.045, 23.087], [4.452, 8.541, 21.611], [7.035, 6.79, 22.709], [4.148, 6.823, 17.596], [0.637, 8.546, 23.13], [8.29, 3.294, 21.128], [4.446, 1.543, 21.61], [5.509, 5.075, 17.801], [1.898, 10.58, 16.878], [6.76, 10.451, 13.869], [9.696, 1.546, 21.612], [4.11, 1.623, 19.439], [2.763, 10.3, 18.955], [2.784, 3.243, 19.041], [5.888, 8.541, 23.136], [2.882, 6.81, 19.081], [3.601, 10.282, 15.61], [7.035, 10.294, 22.706], [2.803, 4.184, 15.861], [9.479, 1.624, 19.42], [0.267, 1.692, 15.339], [1.784, 6.793, 22.706], [5.562, 10.292, 21.321], [1.783, 3.294, 22.715], [8.322, 5.045, 23.084], [1.74, 8.445, 18.598], [0.63, 1.543, 23.139], [2.365, 9.611, 14.273], [4.134, 8.553, 19.527], [1.548, 3.25, 17.302], [6.938, 5.092, 19.277], [8.322, 1.542, 23.085], [9.443, 8.528, 19.42], [2.486, 3.157, 14.175], [8.099, 6.784, 19.012], [5.879, 1.543, 23.136], [1.668, 5.181, 18.977], [3.072, 1.546, 23.083], [0.634, 5.047, 23.141], [9.7, 8.546, 21.608], [8.08, 3.284, 18.997], [8.148, 10.272, 18.982], [9.698, 5.042, 21.616], [4.022, 3.455, 17.431], [8.289, 6.796, 21.124], [8.326, 8.547, 23.077], [3.042, 6.791, 21.124], [1.783, 10.298, 22.705], [3.039, 3.298, 21.129], [4.447, 5.039, 21.615], [9.532, 6.644, 17.48], [5.563, 6.789, 21.324], [0.148, 4.966, 17.64], [4.843, 8.718, 15.687], [7.007, 1.473, 19.208], [0.003, 8.509, 17.451], [4.562, 5.12, 15.584], [4.28, 10.249, 17.661], [2.786, 6.206, 10.839], [3.492, 2.25, 12.444], [6.643, 3.405, 17.476], [4.31, 0.749, 13.655], [6.684, 6.826, 17.414], [7.693, 8.986, 15.386], [9.934, 8.714, 15.444], [5.297, 9.575, 12.197], [9.156, 6.772, 13.17], [4.0, 7.504, 12.902], [0.572, 10.246, 14.871], [6.298, 2.672, 13.889], [9.599, 10.434, 17.511], [4.802, 6.899, 14.712], [0.422, 3.146, 13.637], [5.537, 1.611, 17.793]]}, "run_times": ["melt and quench of 2 cells with the learned potential PET-MAD, 64 runs (163 atoms): 2,152 to 5,158 s each on 4 vCPUs (AMD EPYC, Intel Xeon).", "r²SCAN relaxation, 127 runs (163 atoms): 127 to 1,056 s each on 16 vCPUs (AMD EPYC, Intel Xeon).", "HSE06 single point, 4 runs (163 atoms): 449 to 488 s each on 16 vCPUs (AMD EPYC)."]}